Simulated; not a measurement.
{"formula": "BaMgF4", "space_group": "Cmcm", "property": "Bader charges", "method": {"name": "r²SCAN, with Bader's analysis of the density", "program": "our DFT code", "known_error": "In our tests on over 100 crystals, our DFT code's and VASP's mean charges of an element differed by 0.01 e in the median, and by about 0.3 e at most, in perchlorates, where our DFT code's match a calculation with all the electrons."}, "notes": ["A Bader charge is not an oxidation state: in a salt it's usually smaller, and in an alloy it also counts how the atoms share the space.", "Our own script averages the atoms' charges, and gives any maximum of the density on a bond between two like atoms of a non-metal or metalloid to those atoms.", "The remaining notes are on the crystal's structure and ground state.", "A real form can lie above another if it is made at high pressure or temperature. DFT can also misrank two forms, as r²SCAN puts rutile above anatase, and hcp Co above bcc.", "The gap of a halide in r²SCAN is typically 25 to 35% too narrow, by our tests."], "caution": "The crystal's structure or ground state is in some doubt; see the notes after the results.", "values": {"mean_charges_e": {"Ba": 1.74, "Mg": 1.79, "F": -0.88}, "mean_basin_volumes_Å3": {"Ba": 23.3, "Mg": 4.4, "F": 14.4}}, "structure": {"cell": {"a": 4.153, "b": 14.263, "c": 5.751}, "sites": [["Ba", "4c", 0, 0.3563, 0.25], ["Mg", "4c", 0, 0.0914, 0.25], ["F", "4a", 0, 0, 0], ["F", "4c", 0, 0.5843, 0.25], ["F", "8f", 0, 0.1869, 0.0114]], "relaxed_in": "r²SCAN", "starting_structure": "a calculated one from the Materials Project"}, "ground_state": {"method": "r²SCAN", "program": "our DFT code", "energy_above_hull_meV_per_atom": 12, "magnetic_order": "none"}, "notes_on_the_results": {"notes": ["The remaining notes are on the crystal's structure and ground state.", "Another structure of this formula, a measured one (COD 2104451) in space group Cmc2_1, lies 8 meV per atom below the crystal."]}, "run_times": {"this_property": ["Our DFT code, r²SCAN single point with Bader charges (12 atoms, 216 k-points): 9 s on 4 vCPUs (AMD EPYC)."]}}